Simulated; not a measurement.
{"formula": "Hf2Ga", "space_group": "I4/mcm", "property": "dilute substitutional solute", "of": {"solute": "Pt"}, "method": {"name": "r²SCAN supercell, relaxed in a fixed cell and corrected for its strain", "program": "dft", "known_error": "In pure non-magnetic metals, plain r²SCAN missed 22 measured heats of solution by 0.13 eV on average and up to 0.5, 32 changes of volume by 0.6 Å³ and up to 3.8, with transition metals' the worst, and 18 bindings with a vacancy by 0.07 eV and up to 0.2, and all three heats at saturation were 0.3 to 0.7 eV too high; no compound was checked."}, "notes": ["One atom of Pt took the place of one of Ga or Hf in a supercell of 48 atoms that repeats every 10.5 Å, and the atoms were relaxed in the fixed cell. Each of two unlike sites was calculated.", "The values leave out spin–orbit coupling."], "values": {"replaces": "Ga", "heat_of_solution_from_its_element_eV": -2.12, "chemical_potential_of_the_replaced_atom_for_that_heat_from_its_element_eV": -1.4, "heat_of_solution_at_saturation_eV": 0.42, "change_of_volume_Å3_per_solute_atom": 0.0}, "structure": {"cell": {"a": 6.682, "c": 5.263}, "sites": [["Hf", "8h", 0.1541, 0.6541, 0], ["Ga", "4a", 0, 0, 0.25]], "relaxed_in": "r²SCAN", "starting_structure": "a measured one from the Crystallography Open Database"}, "ground_state": {"method": "r²SCAN", "program": "dft", "energy_above_hull_meV_per_atom": 0, "magnetic_order": "none"}, "notes_on_the_results": {"notes": ["Its heat of solution on Ga is −2.12 eV, counted from fcc Pt (space group Fm-3m), so dissolving it gives off heat. That is for the growth of the host that favours the solute most, with a chemical potential, counted from the element at 0 K, of −1.40 eV for Ga, in equilibrium with elemental Hf. The heat would be −0.92 eV on Hf, in the growth that favours each. So those differences needn't be site preferences. The Pt prefers the site of Ga to that of Hf by 1.29 eV where the host is grown poorest in Ga, and the site of Ga to that of Hf by 1.03 eV where it is poorest in Hf. At saturation the heat on Ga is 0.42 eV, with chemical potentials, counted from the elements at 0 K, of −2.37 eV for Pt and −1.23 eV for Ga, in equilibrium with solid Hf₂Pt (structure by analogy). That heat depends on how stable solid Hf₂Pt really is, for which only a predicted structure was used. The higher the heat at saturation, the less dissolves.", "With the Pt on Ga, relaxing moves the nearest atoms: 2 Ga by 0.02 Å outwards; 8 Hf by under 0.01 Å. The Pt stays on the site, and as nearest neighbours has 2 Ga at 2.65 Å and 8 Hf at 2.85 Å. By the cell's stress and the host's bulk modulus, each atom of Pt would hardly change the crystal's volume, by 0.0 Å³. The Pt has next to no moment.", "On Hf the Pt would change the volume by −9.5 Å³, and has 7 Hf at 2.72 to 3.41 Å and 4 Ga at 2.79 Å.", "No site between the atoms was calculated. Each cell was relaxed again after the Pt had been pushed 0.3 Å off its place, so that no symmetry could hold it. That gained no more than 0.02 eV. A lower form may still have been missed. Zero-point motion and the entropy of vibrations are left out."]}, "run_times": {"this_property": ["Choice of a supercell: 4 s on 16 vCPUs (AMD EPYC).", "r²SCAN single point, 3 runs (6 atoms, 1,536 k-points): 16 to 20 s each on 4 vCPUs (AMD EPYC), summing to 54 s.", "r²SCAN single point, 4 runs (48 atoms): from 82 s (3×3×3 k-mesh, spin-polarised) to 3.1 min (192 k-points) on 16 vCPUs (AMD EPYC), summing to 9.2 min.", "r²SCAN relaxation in a fixed cell, 6 runs (48 atoms, 3×3×3 k-mesh): from 41 s (4 steps) to 2.4 min (7 steps) on 16 vCPUs (AMD EPYC), summing to 8.2 min.", "Together these used 4.7 vCPU-hours.", "Its runs, timed or not, include those on the perfect crystal, but not any shared ones behind its elements' energies and its competing phases."]}}